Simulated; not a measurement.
{"material": "amorphous La₀.₈Hf₀.₂O₁.₆ on GaN", "family": "amorphous insulators on GaN and silicon carbide", "design": {"channel": "GaN", "host": "La", "guest": "Hf", "share": 0.2, "nitrogen": 0}, "what": "one periodic stack of amorphous La₀.₈Hf₀.₂O₁.₆ and GaN(0001), with two interfaces", "formula": "Ga120Hf7La28H18N120O65", "method": "Quenched from the melt with the learned potential PET-MAD, and partly relaxed in r²SCAN with the channel's inner planes held. The barriers use this stack's line-up, HSE06 edges for the channel, and dielectric-dependent PBE0 edges for the vibrating glass. The channel is two mirrored halves, whose backs are capped with hydrogen and face each other across a gap.", "check_against_measurements": {"summary": "Barriers for holes were compared with 18 photoemission values from three groups, mostly of simple oxides on GaN. A change of insulator within one group's values was 0.63 eV off, against 1.03 eV for predicting no change, but among the metal oxides alone it was hardly better than predicting no change. Barriers for electrons failed the same check (1.6 eV off, no better than no change), and oxynitrides, the interface's own dipole and the other properties are unchecked.", "properties": {"barrier for holes": {"bar": "missed, with an error in a change of 0.63 eV, where 0.5 was allowed and predicting no change gives 1.03", "least_change_taken_as_resolved": "0.65 eV"}}, "failed": {"barrier for electrons": "an error in a change of 1.63 eV, against a bar of 0.50 and 1.60 for predicting no change"}}, "known_limit": "Against 12 measured cases on GaN and SiC, ten of this method's conduction edges were within about 0.8 eV, as often high as low. MgO's was about 3 eV too low, and that of an oxide of Al and Ti 1.5 eV too high. So a change in the barrier for electrons between insulators was no better than predicting none.", "caveats": ["By our own rule, a cell is partly crystallised if its cations' strongest Bragg peak is over half a perfect crystal's. Glassy ones have 0.15 to 0.4 of it, and some lie between.", "The hybrid's gaps of these glasses can miss those of real films by about 2 eV either way. Silica's is 9.9 eV against a measured 8.9 (Afanas'ev and Stesmans, 2000), and MgO's barriers on GaN are 2.3 eV for holes and 0.1 for electrons, against a measured 1.2 and 2.8 (Supardan and colleagues, 2019)."], "against_photoemission": "This very pair wasn't compared. In the check's La₂O₃ on GaN, the barrier for holes is 0.97 eV below one group's measured value. This design may miss by another amount.", "quench_ps": 13.8, "partly_crystallised": false, "strongest_bragg_peak_of_the_cations": 0.396, "barriers_ev": {"electrons": 1.652, "holes": 0.56}, "r2scan_gap_at_one_k_point_ev": 2.125, "largest_force_left_ev_angstrom": 0.755, "structure_from_learned_potential": {"lattice_angstrom": [[9.567, 5.524, 0.0], [-9.567, 5.524, 0.0], [0.0, 0.0, 46.455]], "sites_fractional": [["Ga", 0.0089, 0.4892, 0.6024], ["Ga", 0.1781, 0.8302, 0.605], ["Ga", 0.006, 0.0136, 0.606], ["Ga", 0.1693, 0.3524, 0.601], ["Ga", 0.308, 0.6611, 0.606], ["Ga", 0.3354, 0.1703, 0.5963], ["Ga", 0.5077, 0.5059, 0.5952], ["Ga", 0.6654, 0.8326, 0.6058], ["Ga", 0.5064, 0.0059, 0.6052], ["Ga", 0.6735, 0.3363, 0.6059], ["Ga", 0.8506, 0.6745, 0.6074], ["Ga", 0.8327, 0.1713, 0.6038], ["N", 0.157, 0.6636, 0.5868], ["N", 0.3374, 0.0036, 0.5908], ["N", 0.1727, 0.1804, 0.5906], ["N", 0.3437, 0.5109, 0.5893], ["N", 0.4922, 0.8275, 0.5929], ["N", 0.5047, 0.3364, 0.5893], ["N", 0.6788, 0.6709, 0.5913], ["N", 0.8313, 0.0003, 0.5915], ["N", 0.6661, 0.1703, 0.5893], ["N", 0.8423, 0.5029, 0.5924], ["N", 0.0134, 0.8458, 0.5928], ["N", 0.9976, 0.325, 0.5861], ["Ga", 0.1656, 0.6661, 0.5465], ["Ga", 0.3339, 0.9977, 0.5476], ["Ga", 0.1648, 0.1675, 0.5473], ["Ga", 0.333, 0.5019, 0.5467], ["Ga", 0.4986, 0.832, 0.5495], ["Ga", 0.5025, 0.3333, 0.5462], ["Ga", 0.6717, 0.6707, 0.5477], ["Ga", 0.833, 0.0008, 0.5489], ["Ga", 0.6669, 0.1672, 0.5481], ["Ga", 0.8352, 0.5008, 0.5493], ["Ga", 0.0023, 0.835, 0.5495], ["Ga", 0.9984, 0.3323, 0.5459], ["N", 0.0, 0.5, 0.5343], ["N", 0.1667, 0.8333, 0.5343], ["N", 0.0, 0.0, 0.5343], ["N", 0.1667, 0.3333, 0.5343], ["N", 0.3333, 0.6667, 0.5343], ["N", 0.3333, 0.1667, 0.5343], ["N", 0.5, 0.5, 0.5343], ["N", 0.6667, 0.8333, 0.5343], ["N", 0.5, 0.0, 0.5343], ["N", 0.6667, 0.3333, 0.5343], ["N", 0.8333, 0.6667, 0.5343], ["N", 0.8333, 0.1667, 0.5343], ["Ga", 0.0, 0.5, 0.4922], ["Ga", 0.1667, 0.8333, 0.4922], ["Ga", 0.0, 0.0, 0.4922], ["Ga", 0.1667, 0.3333, 0.4922], ["Ga", 0.3333, 0.6667, 0.4922], ["Ga", 0.3333, 0.1667, 0.4922], ["Ga", 0.5, 0.5, 0.4922], ["Ga", 0.6667, 0.8333, 0.4922], ["Ga", 0.5, 0.0, 0.4922], ["Ga", 0.6667, 0.3333, 0.4922], ["Ga", 0.8333, 0.6667, 0.4922], ["Ga", 0.8333, 0.1667, 0.4922], ["N", 0.1667, 0.6667, 0.4784], ["N", 0.3333, 1.0, 0.4784], ["N", 0.1667, 0.1667, 0.4784], ["N", 0.3333, 0.5, 0.4784], ["N", 0.5, 0.8333, 0.4784], ["N", 0.5, 0.3333, 0.4784], ["N", 0.6667, 0.6667, 0.4784], ["N", 0.8333, 1.0, 0.4784], ["N", 0.6667, 0.1667, 0.4784], ["N", 0.8333, 0.5, 0.4784], ["N", 0.0, 0.8333, 0.4784], ["N", 1.0, 0.3333, 0.4784], ["Ga", 0.1667, 0.6667, 0.4362], ["Ga", 0.3333, 1.0, 0.4362], ["Ga", 0.1667, 0.1667, 0.4362], ["Ga", 0.3333, 0.5, 0.4362], ["Ga", 0.5, 0.8333, 0.4362], ["Ga", 0.5, 0.3333, 0.4362], ["Ga", 0.6667, 0.6667, 0.4362], ["Ga", 0.8333, 1.0, 0.4362], ["Ga", 0.6667, 0.1667, 0.4362], ["Ga", 0.8333, 0.5, 0.4362], ["Ga", 0.0, 0.8333, 0.4362], ["Ga", 1.0, 0.3333, 0.4362], ["N", 0.0, 0.5, 0.4225], ["N", 0.1667, 0.8333, 0.4225], ["N", 0.0, 0.0, 0.4225], ["N", 0.1667, 0.3333, 0.4225], ["N", 0.3333, 0.6667, 0.4225], ["N", 0.3333, 0.1667, 0.4225], ["N", 0.5, 0.5, 0.4225], ["N", 0.6667, 0.8333, 0.4225], ["N", 0.5, 0.0, 0.4225], ["N", 0.6667, 0.3333, 0.4225], ["N", 0.8333, 0.6667, 0.4225], ["N", 0.8333, 0.1667, 0.4225], ["Ga", 0.0, 0.5, 0.3803], ["Ga", 0.1667, 0.8333, 0.3803], ["Ga", 0.0, 0.0, 0.3803], ["Ga", 0.1667, 0.3333, 0.3803], ["Ga", 0.3333, 0.6667, 0.3803], ["Ga", 0.3333, 0.1667, 0.3803], ["Ga", 0.5, 0.5, 0.3803], ["Ga", 0.6667, 0.8333, 0.3803], ["Ga", 0.5, 0.0, 0.3803], ["Ga", 0.6667, 0.3333, 0.3803], ["Ga", 0.8333, 0.6667, 0.3803], ["Ga", 0.8333, 0.1667, 0.3803], ["N", 0.1667, 0.6667, 0.3666], ["N", 0.3333, 1.0, 0.3666], ["N", 0.1667, 0.1667, 0.3666], ["N", 0.3333, 0.5, 0.3666], ["N", 0.5, 0.8333, 0.3666], ["N", 0.5, 0.3333, 0.3666], ["N", 0.6667, 0.6667, 0.3666], ["N", 0.8333, 1.0, 0.3666], ["N", 0.6667, 0.1667, 0.3666], ["N", 0.8333, 0.5, 0.3666], ["N", 0.0, 0.8333, 0.3666], ["N", 1.0, 0.3333, 0.3666], ["H", 0.3333, 1.0, 0.3446], ["H", 0.1667, 0.1667, 0.3446], ["H", 0.3333, 0.5, 0.3446], ["H", 0.5, 0.8333, 0.3446], ["H", 0.6667, 0.6667, 0.3446], ["H", 0.6667, 0.1667, 0.3446], ["H", 0.8333, 0.5, 0.3446], ["H", 0.0, 0.8333, 0.3446], ["H", 1.0, 0.3333, 0.3446], ["Ga", 0.997, 0.4941, 0.0004], ["Ga", 0.1613, 0.8229, 0.9996], ["Ga", 0.004, 0.9948, 0.998], ["Ga", 0.1691, 0.3276, 0.9984], ["Ga", 0.3385, 0.6753, 0.0008], ["Ga", 0.3301, 0.1596, 1.0], ["Ga", 0.4998, 0.505, 0.9986], ["Ga", 0.6704, 0.8334, 0.0011], ["Ga", 0.4995, 0.9985, 0.0098], ["Ga", 0.6618, 0.3323, 0.9978], ["Ga", 0.8341, 0.6618, 0.9993], ["Ga", 0.8309, 0.1617, 0.999], ["N", 0.1644, 0.661, 0.0141], ["N", 0.3283, 0.9921, 0.0143], ["N", 0.1664, 0.162, 0.0137], ["N", 0.332, 0.5019, 0.0128], ["N", 0.5057, 0.835, 0.0162], ["N", 0.4958, 0.3323, 0.0122], ["N", 0.6687, 0.665, 0.0136], ["N", 0.839, 0.0004, 0.0131], ["N", 0.6668, 0.168, 0.0139], ["N", 0.8294, 0.4938, 0.0136], ["N", 0.9988, 0.8286, 0.0138], ["N", 1.0, 0.3276, 0.0126], ["Ga", 0.1661, 0.6659, 0.056], ["Ga", 0.3301, 0.999, 0.0571], ["Ga", 0.1659, 0.166, 0.0556], ["Ga", 0.333, 0.4996, 0.0552], ["Ga", 0.5007, 0.8312, 0.0579], ["Ga", 0.4998, 0.3338, 0.055], ["Ga", 0.6671, 0.6658, 0.0557], ["Ga", 0.8351, 0.0005, 0.0554], ["Ga", 0.6698, 0.17, 0.0567], ["Ga", 0.8329, 0.4996, 0.0556], ["Ga", 0.9993, 0.8329, 0.0556], ["Ga", 0.0008, 0.3328, 0.0552], ["N", 0.0, 0.5, 0.0697], ["N", 0.1667, 0.8333, 0.0697], ["N", 0.0, 0.0, 0.0697], ["N", 0.1667, 0.3333, 0.0697], ["N", 0.3333, 0.6667, 0.0697], ["N", 0.3333, 0.1667, 0.0697], ["N", 0.5, 0.5, 0.0697], ["N", 0.6667, 0.8333, 0.0697], ["N", 0.5, 0.0, 0.0697], ["N", 0.6667, 0.3333, 0.0697], ["N", 0.8333, 0.6667, 0.0697], ["N", 0.8333, 0.1667, 0.0697], ["Ga", 0.0, 0.5, 0.1118], ["Ga", 0.1667, 0.8333, 0.1118], ["Ga", 0.0, 0.0, 0.1118], ["Ga", 0.1667, 0.3333, 0.1118], ["Ga", 0.3333, 0.6667, 0.1118], ["Ga", 0.3333, 0.1667, 0.1118], ["Ga", 0.5, 0.5, 0.1118], ["Ga", 0.6667, 0.8333, 0.1118], ["Ga", 0.5, 0.0, 0.1118], ["Ga", 0.6667, 0.3333, 0.1118], ["Ga", 0.8333, 0.6667, 0.1118], ["Ga", 0.8333, 0.1667, 0.1118], ["N", 0.1667, 0.6667, 0.1256], ["N", 0.3333, 1.0, 0.1256], ["N", 0.1667, 0.1667, 0.1256], ["N", 0.3333, 0.5, 0.1256], ["N", 0.5, 0.8333, 0.1256], ["N", 0.5, 0.3333, 0.1256], ["N", 0.6667, 0.6667, 0.1256], ["N", 0.8333, 1.0, 0.1256], ["N", 0.6667, 0.1667, 0.1256], ["N", 0.8333, 0.5, 0.1256], ["N", 0.0, 0.8333, 0.1256], ["N", 1.0, 0.3333, 0.1256], ["Ga", 0.1667, 0.6667, 0.1677], ["Ga", 0.3333, 1.0, 0.1677], ["Ga", 0.1667, 0.1667, 0.1677], ["Ga", 0.3333, 0.5, 0.1677], ["Ga", 0.5, 0.8333, 0.1677], ["Ga", 0.5, 0.3333, 0.1677], ["Ga", 0.6667, 0.6667, 0.1677], ["Ga", 0.8333, 1.0, 0.1677], ["Ga", 0.6667, 0.1667, 0.1677], ["Ga", 0.8333, 0.5, 0.1677], ["Ga", 0.0, 0.8333, 0.1677], ["Ga", 1.0, 0.3333, 0.1677], ["N", 0.0, 0.5, 0.1815], ["N", 0.1667, 0.8333, 0.1815], ["N", 0.0, 0.0, 0.1815], ["N", 0.1667, 0.3333, 0.1815], ["N", 0.3333, 0.6667, 0.1815], ["N", 0.3333, 0.1667, 0.1815], ["N", 0.5, 0.5, 0.1815], ["N", 0.6667, 0.8333, 0.1815], ["N", 0.5, 0.0, 0.1815], ["N", 0.6667, 0.3333, 0.1815], ["N", 0.8333, 0.6667, 0.1815], ["N", 0.8333, 0.1667, 0.1815], ["Ga", 0.0, 0.5, 0.2236], ["Ga", 0.1667, 0.8333, 0.2236], ["Ga", 0.0, 0.0, 0.2236], ["Ga", 0.1667, 0.3333, 0.2236], ["Ga", 0.3333, 0.6667, 0.2236], ["Ga", 0.3333, 0.1667, 0.2236], ["Ga", 0.5, 0.5, 0.2236], ["Ga", 0.6667, 0.8333, 0.2236], ["Ga", 0.5, 0.0, 0.2236], ["Ga", 0.6667, 0.3333, 0.2236], ["Ga", 0.8333, 0.6667, 0.2236], ["Ga", 0.8333, 0.1667, 0.2236], ["N", 0.1667, 0.6667, 0.2374], ["N", 0.3333, 1.0, 0.2374], ["N", 0.1667, 0.1667, 0.2374], ["N", 0.3333, 0.5, 0.2374], ["N", 0.5, 0.8333, 0.2374], ["N", 0.5, 0.3333, 0.2374], ["N", 0.6667, 0.6667, 0.2374], ["N", 0.8333, 1.0, 0.2374], ["N", 0.6667, 0.1667, 0.2374], ["N", 0.8333, 0.5, 0.2374], ["N", 0.0, 0.8333, 0.2374], ["N", 1.0, 0.3333, 0.2374], ["H", 0.3333, 1.0, 0.2594], ["H", 0.1667, 0.1667, 0.2594], ["H", 0.3333, 0.5, 0.2594], ["H", 0.5, 0.8333, 0.2594], ["H", 0.6667, 0.6667, 0.2594], ["H", 0.6667, 0.1667, 0.2594], ["H", 0.8333, 0.5, 0.2594], ["H", 0.0, 0.8333, 0.2594], ["H", 1.0, 0.3333, 0.2594], ["La", 0.2094, 0.3423, 0.7947], ["O", 0.0804, 0.7101, 0.7492], ["O", 0.4375, 0.7125, 0.9049], ["La", 0.1261, 0.6561, 0.796], ["La", 0.6684, 0.5324, 0.6753], ["La", 0.8631, 0.9145, 0.6737], ["La", 0.3094, 0.8088, 0.8767], ["O", 0.0218, 0.0703, 0.6436], ["O", 0.1392, 0.8021, 0.9599], ["O", 0.005, 0.1151, 0.7727], ["O", 0.6842, 0.5376, 0.7548], ["O", 0.9974, 0.1779, 0.8734], ["O", 0.2027, 0.5199, 0.7715], ["O", 0.7804, 0.5667, 0.8471], ["O", 0.1856, 0.9067, 0.7047], ["O", 0.5828, 0.5097, 0.8988], ["La", 0.3593, 0.8851, 0.7379], ["Hf", 0.9899, 0.6409, 0.9337], ["O", 0.6502, 0.3169, 0.9583], ["O", 0.0988, 0.6435, 0.8468], ["O", 0.8651, 0.9127, 0.7243], ["La", 0.7859, 0.0628, 0.744], ["O", 0.8389, 0.6516, 0.9593], ["La", 0.5514, 0.8262, 0.8021], ["O", 0.8409, 0.4809, 0.9079], ["Hf", 0.7481, 0.2658, 0.8], ["La", 0.0514, 0.3175, 0.6729], ["O", 0.8735, 0.6968, 0.6467], ["La", 0.0856, 0.7027, 0.6808], ["O", 0.0679, 0.8779, 0.8006], ["La", 0.5036, 0.2821, 0.7481], ["O", 0.2258, 0.9365, 0.8529], ["O", 0.6795, 0.1797, 0.9032], ["O", 0.3761, 0.3814, 0.7614], ["La", 0.3468, 0.5426, 0.729], ["La", 0.3182, 0.0615, 0.8149], ["O", 0.3637, 0.7329, 0.9632], ["O", 0.8501, 0.6772, 0.7084], ["La", 0.2407, 0.5336, 0.936], ["O", 0.3142, 0.0609, 0.7591], ["O", 0.1439, 0.1324, 0.8255], ["Hf", 0.1889, 0.9727, 0.9335], ["O", 0.5183, 0.8664, 0.8498], ["La", 0.4537, 0.5717, 0.8678], ["La", 0.8689, 0.4906, 0.737], ["Hf", 0.9552, 0.9717, 0.8046], ["O", 0.5848, 0.8069, 0.7501], ["O", 0.1604, 0.4865, 0.6286], ["La", 0.7537, 0.0391, 0.8637], ["O", 0.0257, 0.9882, 0.9584], ["O", 0.0119, 0.8089, 0.9093], ["O", 0.1896, 0.1198, 0.9053], ["O", 0.2161, 0.4113, 0.8446], ["La", 0.7039, 0.7095, 0.9309], ["O", 0.2503, 0.78, 0.6376], ["O", 0.5088, 0.604, 0.8172], ["O", 0.5392, 0.029, 0.6436], ["O", 0.6604, 0.816, 0.6453], ["La", 0.9837, 0.7796, 0.8591], ["O", 0.8888, 0.4633, 0.7897], ["La", 0.9787, 0.1269, 0.9276], ["O", 0.7489, 0.9365, 0.9069], ["La", 0.4102, 0.3289, 0.9327], ["La", 0.0728, 0.9165, 0.7441], ["O", 0.8595, 0.2537, 0.6388], ["O", 0.9581, 0.458, 0.6925], ["O", 0.5794, 0.6502, 0.7039], ["Hf", 0.7132, 0.7229, 0.7379], ["O", 0.5748, 0.2787, 0.8005], ["O", 0.985, 0.3353, 0.9167], ["O", 0.8001, 0.8043, 0.7803], ["Hf", 0.2045, 0.2343, 0.8674], ["La", 0.6505, 0.3623, 0.8729], ["O", 0.8578, 0.1237, 0.6947], ["O", 0.7294, 0.243, 0.7541], ["O", 0.9859, 0.4894, 0.9604], ["O", 0.8427, 0.895, 0.84], ["O", 0.133, 0.6262, 0.9067], ["La", 0.6804, 0.5618, 0.8046], ["O", 0.6451, 0.356, 0.6435], ["O", 0.7947, 0.2818, 0.8436], ["O", 0.3592, 0.8536, 0.7898], ["La", 0.0198, 0.4214, 0.8707], ["O", 0.6415, 0.358, 0.7057], ["O", 0.255, 0.3907, 0.6953], ["La", 0.5467, 0.9242, 0.9348], ["O", 0.3458, 0.9548, 0.9153], ["O", 0.324, 0.1248, 0.9608], ["Hf", 0.8, 0.3074, 0.9345], ["O", 0.5019, 0.5258, 0.9589], ["O", 0.2903, 0.7064, 0.7021], ["La", 0.4693, 0.8286, 0.6694], ["O", 0.1873, 0.3178, 0.9589], ["O", 0.2833, 0.3972, 0.8984], ["O", 0.6654, 0.8427, 0.9622], ["O", 0.7356, 0.0717, 0.7988], ["O", 0.5466, 0.9937, 0.7055], ["La", 0.6914, 0.2073, 0.6762], ["O", 0.8035, 0.1532, 0.9593], ["O", 0.407, 0.2872, 0.8556]]}, "structure_after_r2scan": {"lattice_angstrom": [[9.567, 5.524, 0.0], [-9.567, 5.524, 0.0], [0.0, 0.0, 46.455]], "sites_fractional": [["Ga", 0.9942, 0.4738, 0.6057], ["Ga", 0.1763, 0.8265, 0.6052], ["Ga", 0.0065, 0.0198, 0.6054], ["Ga", 0.1727, 0.352, 0.6017], ["Ga", 0.3038, 0.6585, 0.6081], ["Ga", 0.3367, 0.1688, 0.5965], ["Ga", 0.5078, 0.5047, 0.5954], ["Ga", 0.6665, 0.8314, 0.6072], ["Ga", 0.5071, 0.0033, 0.6066], ["Ga", 0.6733, 0.3378, 0.6066], ["Ga", 0.8514, 0.6747, 0.6073], ["Ga", 0.8339, 0.1779, 0.6036], ["N", 0.1498, 0.6547, 0.5883], ["N", 0.338, 0.0012, 0.5913], ["N", 0.1754, 0.1805, 0.59], ["N", 0.3449, 0.5111, 0.5892], ["N", 0.4928, 0.8261, 0.5938], ["N", 0.504, 0.335, 0.5888], ["N", 0.6791, 0.671, 0.5914], ["N", 0.8294, 0.0027, 0.5918], ["N", 0.6643, 0.1699, 0.5896], ["N", 0.8389, 0.5032, 0.5919], ["N", 0.0135, 0.8487, 0.593], ["N", 0.0023, 0.3248, 0.5861], ["Ga", 0.1643, 0.6641, 0.5478], ["Ga", 0.3342, 0.9973, 0.548], ["Ga", 0.1655, 0.1682, 0.5474], ["Ga", 0.333, 0.5022, 0.5472], ["Ga", 0.4982, 0.8313, 0.5504], ["Ga", 0.5025, 0.3333, 0.5464], ["Ga", 0.6719, 0.6709, 0.5481], ["Ga", 0.8321, 0.0011, 0.5493], ["Ga", 0.6663, 0.1672, 0.5484], ["Ga", 0.8354, 0.501, 0.5497], ["Ga", 0.0025, 0.8355, 0.5498], ["Ga", 0.9993, 0.333, 0.5462], ["N", 0.0, 0.5, 0.5343], ["N", 0.1667, 0.8333, 0.5343], ["N", 0.0, 0.0, 0.5343], ["N", 0.1667, 0.3333, 0.5343], ["N", 0.3333, 0.6667, 0.5343], ["N", 0.3333, 0.1667, 0.5343], ["N", 0.5, 0.5, 0.5343], ["N", 0.6667, 0.8333, 0.5343], ["N", 0.5, 0.0, 0.5343], ["N", 0.6667, 0.3333, 0.5343], ["N", 0.8333, 0.6667, 0.5343], ["N", 0.8333, 0.1667, 0.5343], ["Ga", 0.0, 0.5, 0.4922], ["Ga", 0.1667, 0.8333, 0.4922], ["Ga", 0.0, 0.0, 0.4922], ["Ga", 0.1667, 0.3333, 0.4922], ["Ga", 0.3333, 0.6667, 0.4922], ["Ga", 0.3333, 0.1667, 0.4922], ["Ga", 0.5, 0.5, 0.4922], ["Ga", 0.6667, 0.8333, 0.4922], ["Ga", 0.5, 0.0, 0.4922], ["Ga", 0.6667, 0.3333, 0.4922], ["Ga", 0.8333, 0.6667, 0.4922], ["Ga", 0.8333, 0.1667, 0.4922], ["N", 0.1667, 0.6667, 0.4784], ["N", 0.3333, 1.0, 0.4784], ["N", 0.1667, 0.1667, 0.4784], ["N", 0.3333, 0.5, 0.4784], ["N", 0.5, 0.8333, 0.4784], ["N", 0.5, 0.3333, 0.4784], ["N", 0.6667, 0.6667, 0.4784], ["N", 0.8333, 1.0, 0.4784], ["N", 0.6667, 0.1667, 0.4784], ["N", 0.8333, 0.5, 0.4784], ["N", 0.0, 0.8333, 0.4784], ["N", 1.0, 0.3333, 0.4784], ["Ga", 0.1667, 0.6667, 0.4362], ["Ga", 0.3333, 1.0, 0.4362], ["Ga", 0.1667, 0.1667, 0.4362], ["Ga", 0.3333, 0.5, 0.4362], ["Ga", 0.5, 0.8333, 0.4362], ["Ga", 0.5, 0.3333, 0.4362], ["Ga", 0.6667, 0.6667, 0.4362], ["Ga", 0.8333, 1.0, 0.4362], ["Ga", 0.6667, 0.1667, 0.4362], ["Ga", 0.8333, 0.5, 0.4362], ["Ga", 0.0, 0.8333, 0.4362], ["Ga", 1.0, 0.3333, 0.4362], ["N", 0.0, 0.5, 0.4225], ["N", 0.1667, 0.8333, 0.4225], ["N", 0.0, 0.0, 0.4225], ["N", 0.1667, 0.3333, 0.4225], ["N", 0.3333, 0.6667, 0.4225], ["N", 0.3333, 0.1667, 0.4225], ["N", 0.5, 0.5, 0.4225], ["N", 0.6667, 0.8333, 0.4225], ["N", 0.5, 0.0, 0.4225], ["N", 0.6667, 0.3333, 0.4225], ["N", 0.8333, 0.6667, 0.4225], ["N", 0.8333, 0.1667, 0.4225], ["Ga", 0.0, 0.5, 0.3803], ["Ga", 0.1667, 0.8333, 0.3803], ["Ga", 0.0, 0.0, 0.3803], ["Ga", 0.1667, 0.3333, 0.3803], ["Ga", 0.3333, 0.6667, 0.3803], ["Ga", 0.3333, 0.1667, 0.3803], ["Ga", 0.5, 0.5, 0.3803], ["Ga", 0.6667, 0.8333, 0.3803], ["Ga", 0.5, 0.0, 0.3803], ["Ga", 0.6667, 0.3333, 0.3803], ["Ga", 0.8333, 0.6667, 0.3803], ["Ga", 0.8333, 0.1667, 0.3803], ["N", 0.1667, 0.6667, 0.3666], ["N", 0.3333, 1.0, 0.3666], ["N", 0.1667, 0.1667, 0.3666], ["N", 0.3333, 0.5, 0.3666], ["N", 0.5, 0.8333, 0.3666], ["N", 0.5, 0.3333, 0.3666], ["N", 0.6667, 0.6667, 0.3666], ["N", 0.8333, 1.0, 0.3666], ["N", 0.6667, 0.1667, 0.3666], ["N", 0.8333, 0.5, 0.3666], ["N", 0.0, 0.8333, 0.3666], ["N", 1.0, 0.3333, 0.3666], ["H", 0.3333, 1.0, 0.3446], ["H", 0.1667, 0.1667, 0.3446], ["H", 0.3333, 0.5, 0.3446], ["H", 0.5, 0.8333, 0.3446], ["H", 0.6667, 0.6667, 0.3446], ["H", 0.6667, 0.1667, 0.3446], ["H", 0.8333, 0.5, 0.3446], ["H", 0.0, 0.8333, 0.3446], ["H", 1.0, 0.3333, 0.3446], ["Ga", 0.9966, 0.4952, 0.0003], ["Ga", 0.1607, 0.8233, 0.9994], ["Ga", 0.0036, 0.9957, 0.998], ["Ga", 0.169, 0.3287, 0.9985], ["Ga", 0.338, 0.6753, 0.0008], ["Ga", 0.33, 0.1606, 0.9996], ["Ga", 0.4998, 0.5052, 0.9987], ["Ga", 0.67, 0.8336, 0.0009], ["Ga", 0.4988, 0.9982, 0.009], ["Ga", 0.6621, 0.3327, 0.9981], ["Ga", 0.8337, 0.6626, 0.9994], ["Ga", 0.831, 0.1625, 0.9989], ["N", 0.164, 0.6619, 0.0142], ["N", 0.3281, 0.9927, 0.0141], ["N", 0.1667, 0.1629, 0.0138], ["N", 0.3322, 0.5025, 0.0131], ["N", 0.5055, 0.8353, 0.0162], ["N", 0.4957, 0.3324, 0.0125], ["N", 0.6685, 0.6656, 0.0138], ["N", 0.8386, 0.001, 0.0132], ["N", 0.6663, 0.1675, 0.014], ["N", 0.8296, 0.4947, 0.0139], ["N", 0.9989, 0.8296, 0.0139], ["N", 0.9998, 0.3287, 0.0127], ["Ga", 0.1659, 0.6659, 0.0558], ["Ga", 0.33, 0.999, 0.0566], ["Ga", 0.1659, 0.1662, 0.0553], ["Ga", 0.3329, 0.4997, 0.0551], ["Ga", 0.5008, 0.8316, 0.0576], ["Ga", 0.4996, 0.3338, 0.0548], ["Ga", 0.6671, 0.666, 0.0555], ["Ga", 0.8351, 0.0006, 0.0552], ["Ga", 0.6695, 0.1697, 0.0564], ["Ga", 0.8329, 0.4998, 0.0555], ["Ga", 0.9992, 0.833, 0.0554], ["Ga", 0.0008, 0.333, 0.055], ["N", 0.0, 0.5, 0.0697], ["N", 0.1667, 0.8333, 0.0697], ["N", 0.0, 0.0, 0.0697], ["N", 0.1667, 0.3333, 0.0697], ["N", 0.3333, 0.6667, 0.0697], ["N", 0.3333, 0.1667, 0.0697], ["N", 0.5, 0.5, 0.0697], ["N", 0.6667, 0.8333, 0.0697], ["N", 0.5, 0.0, 0.0697], ["N", 0.6667, 0.3333, 0.0697], ["N", 0.8333, 0.6667, 0.0697], ["N", 0.8333, 0.1667, 0.0697], ["Ga", 0.0, 0.5, 0.1118], ["Ga", 0.1667, 0.8333, 0.1118], ["Ga", 0.0, 0.0, 0.1118], ["Ga", 0.1667, 0.3333, 0.1118], ["Ga", 0.3333, 0.6667, 0.1118], ["Ga", 0.3333, 0.1667, 0.1118], ["Ga", 0.5, 0.5, 0.1118], ["Ga", 0.6667, 0.8333, 0.1118], ["Ga", 0.5, 0.0, 0.1118], ["Ga", 0.6667, 0.3333, 0.1118], ["Ga", 0.8333, 0.6667, 0.1118], ["Ga", 0.8333, 0.1667, 0.1118], ["N", 0.1667, 0.6667, 0.1256], ["N", 0.3333, 1.0, 0.1256], ["N", 0.1667, 0.1667, 0.1256], ["N", 0.3333, 0.5, 0.1256], ["N", 0.5, 0.8333, 0.1256], ["N", 0.5, 0.3333, 0.1256], ["N", 0.6667, 0.6667, 0.1256], ["N", 0.8333, 1.0, 0.1256], ["N", 0.6667, 0.1667, 0.1256], ["N", 0.8333, 0.5, 0.1256], ["N", 0.0, 0.8333, 0.1256], ["N", 1.0, 0.3333, 0.1256], ["Ga", 0.1667, 0.6667, 0.1677], ["Ga", 0.3333, 1.0, 0.1677], ["Ga", 0.1667, 0.1667, 0.1677], ["Ga", 0.3333, 0.5, 0.1677], ["Ga", 0.5, 0.8333, 0.1677], ["Ga", 0.5, 0.3333, 0.1677], ["Ga", 0.6667, 0.6667, 0.1677], ["Ga", 0.8333, 1.0, 0.1677], ["Ga", 0.6667, 0.1667, 0.1677], ["Ga", 0.8333, 0.5, 0.1677], ["Ga", 0.0, 0.8333, 0.1677], ["Ga", 1.0, 0.3333, 0.1677], ["N", 0.0, 0.5, 0.1815], ["N", 0.1667, 0.8333, 0.1815], ["N", 0.0, 0.0, 0.1815], ["N", 0.1667, 0.3333, 0.1815], ["N", 0.3333, 0.6667, 0.1815], ["N", 0.3333, 0.1667, 0.1815], ["N", 0.5, 0.5, 0.1815], ["N", 0.6667, 0.8333, 0.1815], ["N", 0.5, 0.0, 0.1815], ["N", 0.6667, 0.3333, 0.1815], ["N", 0.8333, 0.6667, 0.1815], ["N", 0.8333, 0.1667, 0.1815], ["Ga", 0.0, 0.5, 0.2236], ["Ga", 0.1667, 0.8333, 0.2236], ["Ga", 0.0, 0.0, 0.2236], ["Ga", 0.1667, 0.3333, 0.2236], ["Ga", 0.3333, 0.6667, 0.2236], ["Ga", 0.3333, 0.1667, 0.2236], ["Ga", 0.5, 0.5, 0.2236], ["Ga", 0.6667, 0.8333, 0.2236], ["Ga", 0.5, 0.0, 0.2236], ["Ga", 0.6667, 0.3333, 0.2236], ["Ga", 0.8333, 0.6667, 0.2236], ["Ga", 0.8333, 0.1667, 0.2236], ["N", 0.1667, 0.6667, 0.2374], ["N", 0.3333, 1.0, 0.2374], ["N", 0.1667, 0.1667, 0.2374], ["N", 0.3333, 0.5, 0.2374], ["N", 0.5, 0.8333, 0.2374], ["N", 0.5, 0.3333, 0.2374], ["N", 0.6667, 0.6667, 0.2374], ["N", 0.8333, 1.0, 0.2374], ["N", 0.6667, 0.1667, 0.2374], ["N", 0.8333, 0.5, 0.2374], ["N", 0.0, 0.8333, 0.2374], ["N", 1.0, 0.3333, 0.2374], ["H", 0.3333, 1.0, 0.2594], ["H", 0.1667, 0.1667, 0.2594], ["H", 0.3333, 0.5, 0.2594], ["H", 0.5, 0.8333, 0.2594], ["H", 0.6667, 0.6667, 0.2594], ["H", 0.6667, 0.1667, 0.2594], ["H", 0.8333, 0.5, 0.2594], ["H", 0.0, 0.8333, 0.2594], ["H", 1.0, 0.3333, 0.2594], ["La", 0.2011, 0.3482, 0.795], ["O", 0.0889, 0.7312, 0.7449], ["O", 0.4335, 0.7116, 0.9053], ["La", 0.1145, 0.6675, 0.7958], ["La", 0.6623, 0.5487, 0.6737], ["La", 0.9004, 0.9203, 0.6736], ["La", 0.3045, 0.8098, 0.8754], ["O", 0.0234, 0.0966, 0.6416], ["O", 0.1355, 0.8031, 0.96], ["O", 0.0022, 0.124, 0.7722], ["O", 0.6683, 0.5487, 0.7545], ["O", 0.9945, 0.1782, 0.8734], ["O", 0.1992, 0.5341, 0.7728], ["O", 0.7756, 0.579, 0.849], ["O", 0.1203, 0.9165, 0.6955], ["O", 0.5777, 0.51, 0.8995], ["La", 0.3684, 0.8918, 0.7417], ["Hf", 0.9862, 0.6411, 0.9335], ["O", 0.651, 0.3154, 0.9591], ["O", 0.0937, 0.6484, 0.8461], ["O", 0.8526, 0.9219, 0.7227], ["La", 0.7822, 0.0759, 0.7427], ["O", 0.8364, 0.6518, 0.9599], ["La", 0.5497, 0.8316, 0.8027], ["O", 0.8344, 0.4805, 0.9087], ["Hf", 0.7434, 0.2761, 0.7986], ["La", 0.0421, 0.3181, 0.6719], ["O", 0.882, 0.6997, 0.6466], ["La", 0.0968, 0.7126, 0.6805], ["O", 0.0545, 0.8749, 0.8003], ["La", 0.4959, 0.2939, 0.7479], ["O", 0.2247, 0.9451, 0.8534], ["O", 0.6781, 0.1789, 0.9026], ["O", 0.3615, 0.3845, 0.761], ["La", 0.3284, 0.5419, 0.7296], ["La", 0.3156, 0.0651, 0.8139], ["O", 0.3609, 0.7346, 0.9637], ["O", 0.8275, 0.6839, 0.7085], ["La", 0.2371, 0.5358, 0.9354], ["O", 0.3102, 0.0634, 0.7563], ["O", 0.1383, 0.1349, 0.8251], ["Hf", 0.1867, 0.9733, 0.9333], ["O", 0.5183, 0.8637, 0.8508], ["La", 0.4539, 0.5737, 0.8671], ["La", 0.8612, 0.5067, 0.7359], ["Hf", 0.9523, 0.9802, 0.8039], ["O", 0.57, 0.8189, 0.7492], ["O", 0.1713, 0.4828, 0.6305], ["La", 0.7502, 0.0441, 0.8639], ["O", 0.0237, 0.9905, 0.9588], ["O", 0.0039, 0.81, 0.91], ["O", 0.187, 0.1207, 0.9052], ["O", 0.2138, 0.4131, 0.8446], ["La", 0.7049, 0.7102, 0.9304], ["O", 0.2511, 0.7809, 0.6377], ["O", 0.5153, 0.6127, 0.8171], ["O", 0.5551, 0.0336, 0.6446], ["O", 0.6741, 0.8089, 0.6466], ["La", 0.9816, 0.7906, 0.8597], ["O", 0.8706, 0.4862, 0.7898], ["La", 0.978, 0.1295, 0.9271], ["O", 0.7483, 0.9374, 0.9067], ["La", 0.4051, 0.3314, 0.9319], ["La", 0.068, 0.9316, 0.7421], ["O", 0.8664, 0.3095, 0.6335], ["O", 0.951, 0.4635, 0.6926], ["O", 0.5572, 0.6534, 0.7034], ["Hf", 0.6993, 0.7318, 0.7367], ["O", 0.5633, 0.2708, 0.7999], ["O", 0.9829, 0.3384, 0.9166], ["O", 0.7938, 0.819, 0.778], ["Hf", 0.202, 0.2358, 0.8671], ["La", 0.6478, 0.3676, 0.872], ["O", 0.8406, 0.1253, 0.6903], ["O", 0.7419, 0.2656, 0.7531], ["O", 0.986, 0.4928, 0.9606], ["O", 0.836, 0.8974, 0.8384], ["O", 0.1285, 0.6286, 0.9062], ["La", 0.7023, 0.5925, 0.8041], ["O", 0.6292, 0.3627, 0.643], ["O", 0.7959, 0.2909, 0.8419], ["O", 0.3532, 0.8669, 0.793], ["La", 0.0176, 0.4241, 0.8703], ["O", 0.6332, 0.3724, 0.705], ["O", 0.2184, 0.3714, 0.7001], ["La", 0.5425, 0.9195, 0.9337], ["O", 0.3395, 0.9487, 0.9157], ["O", 0.3224, 0.126, 0.9606], ["Hf", 0.7964, 0.3064, 0.9339], ["O", 0.5019, 0.5251, 0.9594], ["O", 0.3042, 0.7295, 0.7024], ["La", 0.5086, 0.8494, 0.6753], ["O", 0.1859, 0.3206, 0.9592], ["O", 0.2769, 0.3975, 0.8982], ["O", 0.6631, 0.8409, 0.9623], ["O", 0.7258, 0.0797, 0.7968], ["O", 0.5502, 0.0217, 0.7088], ["La", 0.6894, 0.2276, 0.6768], ["O", 0.8051, 0.1563, 0.9595], ["O", 0.4043, 0.2891, 0.8567]]}, "definitions": "The barrier for holes is the channel's valence edge less the insulator's, and that for electrons is the insulator's conduction edge less the channel's. By our own rule, the glass's valence edge passes over one filled level for every 20 anions, which in oxides usually puts it 0.2 to 0.7 eV under the highest, and with nitrogen can put it further. Its conduction edge passes over up to as many empty levels that are spread over fewer than ten atoms.", "run_times": ["r²SCAN and HSE06 on the channel's crystal (4 atoms): 11 s on 16 vCPUs (Intel Xeon).", "melt, quench and vibrations of the glass with PET-MAD, 6 runs (91 atoms): 1,328 to 1,493 s each on 4 vCPUs (AMD EPYC).", "r²SCAN relaxation of the glass in the DFT code, 6 runs (91 atoms): 168 to 348 s each on 16 vCPUs (AMD EPYC, Intel Xeon).", "levels of the glass in the DFT code, once with HSE06 and twice with dielectric-dependent PBE0, 6 runs (91 atoms): 283 to 843 s each on 16 vCPUs (AMD EPYC, Intel Xeon).", "melt and quench of the insulator on the channel with PET-MAD, 10 runs (268 atoms): 1,113 to 5,757 s each on 16 vCPUs (AMD EPYC).", "r²SCAN relaxation of the stack in the DFT code, 10 runs (358 atoms): 402 to 1,560 s each on 16 vCPUs (Intel Xeon)."]}